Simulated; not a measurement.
{"formula": "Ca8Rh2Ag", "space_group": "Cm", "property": "Bader charges", "method": {"name": "r²SCAN, with Bader's analysis of the density", "program": "our DFT code", "known_error": "In our tests on over 100 crystals, our DFT code's and VASP's mean charges of an element differed by 0.01 e in the median, and by about 0.3 e at most, in perchlorates, where our DFT code's match a calculation with all the electrons."}, "notes": ["Sites are numbered by element in the order of the structure's list, and are given only where an element's atoms differ by 0.05 e or more.", "A Bader charge is not an oxidation state: in a salt it's usually smaller, and in an alloy it also counts how the atoms share the space.", "Our own script averages the atoms' charges, and gives any maximum of the density on a bond between two like atoms of a non-metal or metalloid to those atoms.", "Electrons between the atoms, as in an electride, count as an atom's unless the density has a maximum there."], "values": {"mean_charges_e": {"Ca": 1.12, "Rh": -3.36, "Ag": -2.24}, "charges_of_unlike_sites_e": {"Ca1": 1.14, "Ca2": 1.15, "Ca3": 1.18, "Ca4": 1.08, "Ca5": 1.08}, "mean_basin_volumes_Å3": {"Ca": 19.7, "Rh": 59.7, "Ag": 57.0}}, "structure": {"cell": {"a": 8.87, "b": 13.077, "c": 5.964, "beta": 105.22}, "sites": [["Ca", "2a", 0, 0, 0], ["Ca", "2a", 0.2461, 0, 0.588], ["Ca", "4b", 0.1192, 0.2659, 0.788], ["Ca", "4b", 0.3217, 0.3642, 0.3748], ["Ca", "4b", 0.4197, 0.1364, 0.1971], ["Rh", "4b", 0.1223, 0.1857, 0.2923], ["Ag", "2a", 0.6202, 0, 0.9174]], "relaxed_in": "r²SCAN", "starting_structure": "a calculated one from the Alexandria database"}, "ground_state": {"method": "r²SCAN", "program": "our DFT code", "energy_above_hull_meV_per_atom": 57, "magnetic_order": "none"}, "run_times": {"this_property": ["Our DFT code, r²SCAN single point with Bader charges (11 atoms, 324 k-points): 28 s on 16 vCPUs (AMD EPYC)."]}}